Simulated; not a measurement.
{"formula": "RuO2", "space_group": "P4_2/mnm", "property": "the optical frequencies, with the atoms that move in each", "method": {"name": "lattice dynamics at Γ, starting from the crystal as relaxed in MS2", "program": "VASP 6.6.1", "run_in": "MS2", "as_run": ["VASP calculated the vibrations at Γ from displacements in MS2, for the relaxed crystal."], "in_general": "The harmonic frequencies at the zone centre of the primitive cell are calculated in the ground state's own method and magnetic order, for a metal or an insulator. They leave out the longitudinal shift, anharmonicity and the rest of the zone, so they can't show that a crystal is stable. Against 15 or more crystals' measurements, r²SCAN's and HSE06's highest frequency was typically 2 or 3% off, more if soft. Our DFT code gives the force constants, or VASP the forces on displaced atoms, from which our own scripts take them. The scripts impose the crystal's symmetry and the acoustic sum rule, and find the modes."}, "notes": ["VASP calculated the vibrations at Γ from displacements in MS2, for the relaxed crystal."], "values": {"lowest_optical_vibration_at_Γ_in_cm⁻¹": 183, "highest_vibration_at_Γ_without_the_longitudinal_shift_in_cm⁻¹": 713}, "structure": {"cell": {"a": 4.475, "c": 3.115}, "sites": [["Ru", "2a", 0, 0, 0], ["O", "4f", 0.305, 0.305, 0]], "relaxed_in": "MS2", "starting_structure": "a measured one from the Crystallography Open Database"}, "notes_on_the_results": {"notes": ["Optical vibrations at Γ in cm⁻¹, each with the element that has the largest share of its kinetic energy: 183 (100% O), 209 (95% Ru), 297 (×2, 97% Ru), 430 (100% O), 463 (×2, 83% O), 527 (×2, 100% O), 609 (76% O), 636 (95% O), 652 (100% O), 670 (×2, 90% O), 713 (100% O).", "Each element's frequency in cm⁻¹, if one of its atoms moved in every primitive cell, all in step, with the other atoms held, as a root mean square over sites and directions: Ru 285 and O 543. That leaves out the forces between an atom and its own copies, the nearest 3.1 Å away, so an atom that moved alone could be far faster. The root mean square of all the frequencies at Γ, with the three acoustic ones as zero, is 473 cm⁻¹."]}, "run_times": {"this_calculation": ["VASP, MS2 forces in one displaced cell for Γ phonons, 5 runs (6 atoms, 1,408 k-points): 87 s to 6.7 min each on 16 vCPUs, summing to 15 min."]}}